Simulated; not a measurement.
{"series": "Core levels of the products of the adsorption of HBr on AlN(0001)", "what_changes": "how the surface is ended", "about": "These values are gathered from the members' own records, and the series may have further members that aren't given here. A pair of members is compared in the methods that have both. The methods disagree on it if two put it in opposite orders, each by more than any stated margin, and it's otherwise too close to tell if one is within that margin. Signs are counted likewise. A percentage is null where the mean size is within the margin. Agreement between methods doesn't show that they're right.", "quantities": [{"quantity": "Br 3d5/2 binding energy from the clean face's vacuum level, in eV", "methods_and_checks": ["Plane-wave PAW DFT in VASP 6.6.1, as the difference of total energies with and without a core hole, corrected on a surface for the hole's periodic images. Each functional takes the same structure, which r²SCAN+rVV10 in our DFT code relaxed, mostly from a learned potential's proposal. Each element's binding energies are tied to one measured line, so the functionals' agreement on their size shows little, and it's their changes between members that test them. The runs have a frozen core, and on our test molecules r²SCAN's 2p shifts of Al, Si, P and S were on average 6 to 7% larger than all-electron PySCF's, by up to 0.6 eV, and some metals' were off by as large a share or more. A small shift whose initial- and final-state parts nearly cancel can be off by a larger one. A member with unlike atoms of an element gives the sort that its note names. Unless the quantity names an element, that atom can be of another element from one member to the next, as the one that binds comes first. Outside metals each face has its own zero, its vacuum level, so a change of binding energy between faces includes that of their potentials, and spectra wouldn't show it as it stands. Members can differ in their site and coverage, and their own records have the known errors."], "members": [{"member": "AlN(0001), with three F for every four top Al atoms", "note": "3d5/2 of Br, bonded to Al of the surface; its own record has a doubt; its sort is unchecked against measurements", "r²SCAN": 75.86, "HSE06": 75.88, "PBEsol": 75.86}, {"member": "AlN(0001), with NH₂ on three in four of the top Al atoms and NH₃ on the rest", "note": "3d5/2 of Br (which has no bond to the surface); its own record has a doubt; its sort is unchecked against measurements", "r²SCAN": 71.16, "HSE06": 71.11, "PBEsol": 71.32}, {"member": "AlN(0001), with OH on three in four of the top Al atoms and H₂O on the rest", "note": "3d5/2 of Br (which has no bond to the surface); its own record has a doubt; its sort is unchecked against measurements", "r²SCAN": 72.73, "HSE06": 72.68, "PBEsol": 72.84}], "agreement": {"margin": 0.1, "all methods": {"on_each_member's_sign": {"agree": 3, "disagree": 0}, "on_each_pair's_order": {"agree": 3, "disagree": 0}}, "HSE06 against r²SCAN": {"on_each_member's_sign": {"agree": 3, "disagree": 0}, "on_each_pair's_order": {"agree": 3, "disagree": 0}, "mean_difference": -0.0267, "mean_absolute_difference_as_percent_of_the_mean_size": 0.1, "mean_absolute_difference_in_changes_between_members_as_percent_of_their_mean_size": 1.5}, "PBEsol against r²SCAN": {"on_each_member's_sign": {"agree": 3, "disagree": 0}, "on_each_pair's_order": {"agree": 3, "disagree": 0}, "mean_difference": 0.09, "mean_absolute_difference_as_percent_of_the_mean_size": 0.1, "mean_absolute_difference_in_changes_between_members_as_percent_of_their_mean_size": 3.4}}}, {"quantity": "shift from free HBr's Br bonded to H, in eV", "methods_and_checks": ["Plane-wave PAW DFT in VASP 6.6.1, as the difference of total energies with and without a core hole, corrected on a surface for the hole's periodic images. Each functional takes the same structure, which r²SCAN+rVV10 in our DFT code relaxed, mostly from a learned potential's proposal. Each element's binding energies are tied to one measured line, so the functionals' agreement on their size shows little, and it's their changes between members that test them. The runs have a frozen core, and on our test molecules r²SCAN's 2p shifts of Al, Si, P and S were on average 6 to 7% larger than all-electron PySCF's, by up to 0.6 eV, and some metals' were off by as large a share or more. A small shift whose initial- and final-state parts nearly cancel can be off by a larger one. A member with unlike atoms of an element gives the sort that its note names. Unless the quantity names an element, that atom can be of another element from one member to the next, as the one that binds comes first. Outside metals each face has its own zero, its vacuum level, so a change of binding energy between faces includes that of their potentials, and spectra wouldn't show it as it stands. Members can differ in their site and coverage, and their own records have the known errors."], "members": [{"member": "AlN(0001), with three F for every four top Al atoms", "note": "3d5/2 of Br, bonded to Al of the surface; counted from free HBr's Br bonded to H; its own record has a doubt; its sort is unchecked against measurements", "r²SCAN": -1.5, "HSE06": -1.48, "PBEsol": -1.5}, {"member": "AlN(0001), with NH₂ on three in four of the top Al atoms and NH₃ on the rest", "note": "3d5/2 of Br (which has no bond to the surface); counted from free HBr's Br bonded to H; its own record has a doubt; its sort is unchecked against measurements", "r²SCAN": -6.2, "HSE06": -6.25, "PBEsol": -6.04}, {"member": "AlN(0001), with OH on three in four of the top Al atoms and H₂O on the rest", "note": "3d5/2 of Br (which has no bond to the surface); counted from free HBr's Br bonded to H; its own record has a doubt; its sort is unchecked against measurements", "r²SCAN": -4.63, "HSE06": -4.68, "PBEsol": -4.53}], "agreement": {"margin": 0.1, "all methods": {"on_each_member's_sign": {"agree": 3, "disagree": 0}, "on_each_pair's_order": {"agree": 3, "disagree": 0}}, "HSE06 against r²SCAN": {"on_each_member's_sign": {"agree": 3, "disagree": 0}, "on_each_pair's_order": {"agree": 3, "disagree": 0}, "mean_difference": -0.0267, "mean_absolute_difference_as_percent_of_the_mean_size": 1.0, "mean_absolute_difference_in_changes_between_members_as_percent_of_their_mean_size": 1.5}, "PBEsol against r²SCAN": {"on_each_member's_sign": {"agree": 3, "disagree": 0}, "on_each_pair's_order": {"agree": 3, "disagree": 0}, "mean_difference": 0.0867, "mean_absolute_difference_as_percent_of_the_mean_size": 2.1, "mean_absolute_difference_in_changes_between_members_as_percent_of_their_mean_size": 3.4}}}, {"quantity": "shift from the substrate's own line, of a surface atom that the species has changed, in eV", "methods_and_checks": ["Plane-wave PAW DFT in VASP 6.6.1, as the difference of total energies with and without a core hole, corrected on a surface for the hole's periodic images. Each functional takes the same structure, which r²SCAN+rVV10 in our DFT code relaxed, mostly from a learned potential's proposal. Each element's binding energies are tied to one measured line, so the functionals' agreement on their size shows little, and it's their changes between members that test them. The runs have a frozen core, and on our test molecules r²SCAN's 2p shifts of Al, Si, P and S were on average 6 to 7% larger than all-electron PySCF's, by up to 0.6 eV, and some metals' were off by as large a share or more. A small shift whose initial- and final-state parts nearly cancel can be off by a larger one. A member with unlike atoms of an element gives the sort that its note names. Unless the quantity names an element, that atom can be of another element from one member to the next, as the one that binds comes first. Outside metals each face has its own zero, its vacuum level, so a change of binding energy between faces includes that of their potentials, and spectra wouldn't show it as it stands. Members can differ in their site and coverage, and their own records have the known errors."], "members": [{"member": "AlN(0001), with three F for every four top Al atoms", "note": "2p3/2 of surface Al bonded to 3 N, and to Br of the species; its own record has a doubt; its sort is unchecked against measurements. Its polar slab has a field that, by a PBEsol test of one ending, lowers the top's lines against the substrate's own by roughly 0.55 eV, which can be most of a shift.", "r²SCAN": 0.26, "HSE06": 0.26, "PBEsol": 0.24}, {"member": "AlN(0001), with NH₂ on three in four of the top Al atoms and NH₃ on the rest", "note": "1s of surface N bonded to 3 H and Al; its own record has a doubt; its sort is unchecked against measurements. Its polar slab has a field that, by a PBEsol test of one ending, lowers the top's lines against the substrate's own by roughly 0.55 eV, which can be most of a shift.", "r²SCAN": 2.28, "HSE06": 2.26, "PBEsol": 2.05}], "agreement": {"margin": 0.1, "all methods": {"on_each_member's_sign": {"agree": 2, "disagree": 0}, "on_each_pair's_order": {"agree": 1, "disagree": 0}}, "HSE06 against r²SCAN": {"on_each_member's_sign": {"agree": 2, "disagree": 0}, "on_each_pair's_order": {"agree": 1, "disagree": 0}, "mean_difference": -0.01, "mean_absolute_difference_as_percent_of_the_mean_size": 0.8, "mean_absolute_difference_in_changes_between_members_as_percent_of_their_mean_size": 1.0}, "PBEsol against r²SCAN": {"on_each_member's_sign": {"agree": 2, "disagree": 0}, "on_each_pair's_order": {"agree": 1, "disagree": 0}, "mean_difference": -0.125, "mean_absolute_difference_as_percent_of_the_mean_size": 9.8, "mean_absolute_difference_in_changes_between_members_as_percent_of_their_mean_size": 10.4}}}]}